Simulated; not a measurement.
{"formula": "Sr5Ga2Al3Sn", "space_group": "P-6m2", "property": "Mössbauer parameters", "of": {"nucleus": "119Sn"}, "method": {"name": "r²SCAN", "program": "dft", "known_error": "In our tests its isomer shifts missed 27 measured ones by 0.12 mm/s on average, and its splittings were typically a quarter off, and too large for tin(II)."}, "notes": ["The parameters are for atoms at rest. Velocities are for the γ ray of 23.87 keV. The splitting has the sign of eQVzz, for the excited level's tabulated quadrupole moment Q of −132 mb (Stone, IAEA, INDC(NDS)-0833, 2021).", "The isomer shift is against CaSnO₃ or SnO₂, from the density at the nucleus by a straight line that is fitted to the measured shifts of 27 sites. How well it ranks similar crystals hasn't been tested.", "Spin–orbit coupling is left out, which can move the gradients at and beside Sn. In our tests it moved some heavy elements' by next to nothing, and Bi's in Bi₂Se₃ by over half."], "values": {"sites": {"Sn": {"isomer_shift_mm_per_s": 1.89, "quadrupole_splitting_mm_per_s": -0.03}}}, "structure": {"cell": {"a": 5.759, "c": 10.737}, "sites": [["Sr", "1a", 0, 0, 0], ["Sr", "2h", "1/3", "2/3", 0.325], ["Sr", "2i", "2/3", "1/3", 0.1948], ["Ga", "2g", 0, 0, 0.3073], ["Al", "3k", 0.8289, 0.1711, 0.5], ["Sn", "1c", "1/3", "2/3", 0]], "relaxed_in": "r²SCAN", "starting_structure": "a calculated one from the Open Quantum Materials Database"}, "ground_state": {"method": "r²SCAN", "program": "dft", "energy_above_hull_meV_per_atom": 0, "magnetic_order": "none"}, "notes_on_the_results": {"notes": ["At Sn, a coarser mesh of k-points changes the quadrupole splitting by 0.02 mm/s.", "So its gradient, in 10²¹ V/m², isn't given as a value: Vzz = +0.42 along c (towards a neighbouring Sr) and η = 0.", "By Löwdin's projections, Sn's valence shell holds 1.32 s and 3.20 p electrons, of which the p orbital along the axis of Vzz holds 1.04 electrons, and the two across it 1.08 each on average. These counts move charge from anions to cations, so they compare only between sites with like neighbours, and to about 0.03 electron. In our tests an imbalance of under 0.2 electron followed the gradient poorly. In a few test crystals an s electron was worth about +3.6 mm/s of shift, and a p electron −0.4."]}, "run_times": {"this_property": ["r²SCAN single point with electric field gradients (11 atoms, 726 k-points): 11 s on 16 vCPUs (AMD EPYC).", "r²SCAN single point with electric field gradients (11 atoms, 405 k-points): 22 s on 4 vCPUs (AMD EPYC).", "r²SCAN single point (11 atoms, 405 k-points): 30 s on 4 vCPUs (AMD EPYC).", "Together these used 6.4 vCPU-minutes."]}}